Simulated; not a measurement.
{"formula": "CaSeO4", "space_group": "Cmce", "property": "surface energy and band edges", "of": {"face": "(1 0 0)", "termination": "O, with CaSeO2 at 1.29 Å beneath it as cut"}, "method": {"name": "r²SCAN on a slab, with HSE06 for the band edges that are marked so", "program": "dft", "known_error": "In our tests on ten faces, ionisation energies were on average 0.4 eV off in HSE06 and 0.8 in r²SCAN, and up to 1.1 and 1.7 too low (MgO), and seven faces' affinities 0.3 and 0.4 eV off on average, and up to 0.9 and 1.2; the surface energy is untested."}, "notes": ["The band edges are the crystal's own, and leave out the face's states in the gap.", "The cut breaks 8.7 Ca–O (2.37 Å) bonds per nm², for the two new faces together.", "The slab is bare and stoichiometric. A learned potential (PET-OMat) chose its cut and starting positions, from which r²SCAN relaxed it, with its middle held. A reconstruction may have been missed.", "The remaining notes are on the crystal's structure and ground state.", "The gap in r²SCAN is typically 20 to 30% too narrow, by our tests."], "values": {"surface_energy_J_per_m2": 0.39, "ionisation_energy_eV": 8.2, "electron_affinity_eV": 3.65, "ionisation_energy_hse06_eV": 9.1, "electron_affinity_hse06_eV": 3.22, "gap_at_face_eV": 4.36, "filled_surface_states_above_valence_top_eV": 0.19, "tensile_surface_stress_averaged_over_directions_N_per_m": 0.8, "outer_atoms_move_out_from_slab_middle_A": {"O": 0.01}}, "structure": {"cell": {"a": 7.204, "b": 14.414, "c": 6.376}, "sites": [["Ca", "8f", 0, 0.1247, 0.1204], ["Se", "8f", 0, 0.1233, 0.6165], ["O", "8f", 0, 0.0389, 0.7899], ["O", "8f", 0, 0.2184, 0.759], ["O", "16g", 0.1786, 0.1192, 0.4563]], "relaxed_in": "r²SCAN", "starting_structure": "a calculated one from the Materials Project", "slab": {"atoms": 120, "thickness_A": 18.0, "surface_cell": {"a": 6.38, "b": 14.41, "gamma": 90.0}}}, "ground_state": {"method": "r²SCAN", "program": "dft", "energy_above_hull_meV_per_atom": 0, "magnetic_order": "none"}, "run_times": {"this_property": ["The learned potential PET-OMat, first guess at the structure, which DFT may not use (24 atoms): 10 s on 4 vCPUs (AMD EPYC).", "The learned potential PET-OMat, screening and relaxations of candidate slabs, 3 runs (at most 128 atoms): from 2.2 min (1 face) to 14 min (14 faces) on 16 vCPUs, summing to 20 min.", "r²SCAN relaxation in a fixed cell, 8 runs (cell with vacuum): from 7 s (48 atoms, 9 k-points, 5 steps) to 57 s (72 atoms, 6 k-points, 6 steps) on 16 vCPUs, summing to 3.4 min.", "r²SCAN single point, 9 runs (cell with vacuum): from 8 s (48 atoms, 12 k-points) to 68 s (120 atoms, 8 k-points) on 16 vCPUs, summing to 4.1 min.", "r²SCAN single point, 6 runs: from 12 s (24 atoms, 48 k-points) to 52 s (72 atoms, 2 k-points, cell with vacuum) on 4 vCPUs, summing to 3.0 min.", "r²SCAN single point with band energies, 4 runs (cell with vacuum): from 51 s (72 atoms, 12 k-points, bands at 16 k-points) to 2.2 min (120 atoms, 8 k-points, bands at 14 k-points) on 16 vCPUs, summing to 5.0 min.", "r²SCAN single point with band energies, 2 runs (24 atoms, bands at 1 k-point): 15 s (3×3×3 k-mesh) and 18 s (32 k-points) on 4 vCPUs (Intel Xeon).", "HSE06 single point with band energies (24 atoms, 3×3×3 k-mesh, bands at 4 k-points): 30 s on 16 vCPUs (Intel Xeon).", "HSE06 single point, 4 runs (cell with vacuum): from 31 s to 46 s (both of those: 48 atoms, 4 k-points) on 16 vCPUs (AMD EPYC), summing to 2.5 min.", "Together these used 9.7 vCPU-hours.", "These runs were for 4 cuts of its faces together."]}}